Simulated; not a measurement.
{"fragment": "CF3", "formula": "CF3", "face": "W(110)", "about": "Part of a network of reactions for the thermal atomic layer deposition of W on itself. The slab was cut from the crystal at rev-vdW-DF2's lattice (a = 3.172 Å), and is 6.7 Å thick, with its lowest 50% of atoms held. In rev-vdW-DF2's tests of this slab with Cl, CO and an adatom, a finer k-mesh than the energies' moved an energy of adsorption by up to 0.04 eV (2.1%), a wider cell (where the site was the same) by 0.010 eV (0.5%), and more held layers by 0.02 eV (0.8%), where the percentages are of those energies' mean size.", "method": "Plane-wave PAW DFT. rev-vdW-DF2 made the structures and vibrations, from starts that learned potentials proposed, and r²SCAN+rVV10, optB88-vdW and RPBE are single points on those structures. optB88-vdW is close kin to rev-vdW-DF2, so their agreement shows little, and RPBE has no dispersion, so it binds large fragments too weakly. A star marks what is adsorbed. Each fragment is alone in its cell on a clean face, where a film that grows is crowded and rough. Energies are electronic, with no zero-point energy unless they say so. The slab is W64, with its lowest 32 atoms held, in a cell of 1.14 nm² by 22.5 Å, with a dipole correction. Its k-mesh is 3×3 for structures and 3×3 for energies, which are extrapolated from a Gaussian smearing of 0.2 eV. Each energy had a search for lower electronic states. rev-vdW-DF2's also tested for a magnet, and the other methods have spin only where it found one. Free molecules and solids were relaxed in rev-vdW-DF2 too, in cells and meshes of their own, and each method has one cutoff for them and the slab. Atoms count as bonded within 1.22 times the sum of their covalent radii plus 0.1 Å, and hollows of different stacking aren't told apart. Wavenumbers are with the slab held still, so by the reduced mass the stretch of a bond to one of its atoms is too low, by up to about half where that atom is much the lighter.", "search": "The learned potential PET-MAD relaxed 112 starts, which were made by docking it at random sites. It then tried 64 changes to the lowest. Another learned potential relaxed 144 more starts. DFT relaxed 4 of the proposed structures.", "known_errors": ["Against 9 binding energies of H, O and small molecules on Ru, Rh and Ir, derived from measurements, the mean absolute error was 0.33 eV (29% of the mean size) in rev-vdW-DF2, 0.49 (43%) in r²SCAN+rVV10, 0.33 (29%) in optB88-vdW and 0.29 (25%) in RPBE. In rev-vdW-DF2, all of them were too strong. RPBE's error is mostly that of NH₃ and two alkanes, which it binds too weakly or not at all. In rev-vdW-DF2, 7 differences between them of over 0.2 eV (0.61 on average) were 25% off, and 100% had the right sign. So rev-vdW-DF2 missed our pass mark (0.2 eV and 25%, with differences under 50% off and 85% right in sign). Trends between faces are barely tested. No measured case had a halogen, a precursor or a large ligand, or was on Mo or a compound.", "A random 75 early fragments were searched again, about three times as hard and from another seed. In rev-vdW-DF2 that found a state over 0.1 eV lower (3% of a mean formation energy) in 6 of them, by at most 0.8 eV. The larger ones among them had had about 50 to 65 starts on PET-MAD, where later ones have 112."], "first_starts_that_became_something_else_on_PET-MAD": {"CF2* + F*": 37, "CF* + 2 F*": 23}, "formation_energy_eV": {"reaction": "3 HF(g) + CH4(g) → CF3* + 3.5 H2(g)", "rev-vdW-DF2": 1.87, "r²SCAN+rVV10": 1.8, "optB88-vdW": 1.75, "RPBE": 2.89, "range": "1.14 eV, 55% of their mean size (0.12 eV without RPBE)", "signs": "agree"}, "in_rev-vdW-DF2": {"bonded": "F to 1 W (×2); C to 1 W", "bonds_to_the_slab_Å": {"F1–W(s)": [2.4], "C2–W(s)": [2.22], "F3–W(s)": [2.39]}, "own_bonds_Å": {"F1–C2": 1.46, "C2–F3": 1.46, "C2–F4": 1.33}, "bader_charge_e": -0.71, "bader_charges_e": {"F1": -0.62, "C2": 1.17, "F3": -0.62, "F4": -0.64}, "work_function_eV": {"clean": 5.02, "with_it": 5.11}, "d_band_centre_of_the_bonded_atoms_when_clean_eV": 0.0, "largest_move_of_a_slab_atom_Å": 0.07, "wavenumbers_cm-1": "62 95 107 193 232 234 436 442 596 688 787 1091", "structure_Å": "F1 0.00 0.00 2.33; C2 -1.39 -0.38 2.09; F3 -1.29 -1.82 2.32; F4 -2.02 0.06 3.18; W(s) 0.66 0.13 0.03; W(s) -2.14 0.15 0.07; W(s) -1.19 -2.48 0.03"}, "doubts": ["Some of these results are doubtful; see the notes after them."], "notes_on_the_results": {"doubts": ["In DFT 2 of its 4 starts didn't stay whole, and the lowest of those became CF* + 2 F*, so this minimum may be a high and short-lived one, whose energy is no guide to how strongly the face binds it."]}, "run_times": ["a search for a fragment's poses with the learned potential PET-MAD (68 atoms): 645 s on 16 vCPUs (Intel Xeon).", "relaxations with a learned potential, and not DFT (68 atoms): 16 s on one shared H100.", "rev-vdW-DF2 relaxation of a slab, 5 runs (64 to 68 atoms): 78 to 580 s each on 16 vCPUs (AMD EPYC, Intel Xeon).", "rev-vdW-DF2 single point on a slab, with a search for lower electronic states, 3 runs (64 to 68 atoms): 35 to 351 s each on 16 vCPUs (AMD EPYC).", "r²SCAN+rVV10 single point on a slab, with a search for lower electronic states, 2 runs (64 to 68 atoms): 114 to 196 s each on 16 vCPUs (AMD EPYC, Intel Xeon).", "optB88-vdW single point on a slab, with a search for lower electronic states, 2 runs (64 to 68 atoms): 75 to 208 s each on 16 vCPUs (AMD EPYC, Intel Xeon).", "RPBE single point on a slab, with a search for lower electronic states, 2 runs (64 to 68 atoms): 36 to 52 s each on 16 vCPUs (AMD EPYC, Intel Xeon).", "rev-vdW-DF2 force constants of an adsorbate by finite differences in the DFT code (68 atoms): 449 s on 16 vCPUs (AMD EPYC)."]}